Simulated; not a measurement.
{"formula": "CaZrS3", "space_group": "Pnma", "property": "electric field gradients and quadrupole couplings", "method": {"name": "r²SCAN", "program": "dft", "known_error": "In our tests on 74 crystals, 83 quadrupole couplings of various elements lay typically 10% from the measured ones, and within 25% four times in five, though small ones can be far off."}, "notes": ["The gradients are for atoms at rest. Vzz is the tensor's principal value of largest size. A coupling is the size of eQVzz/h, for the isotope's tabulated quadrupole moment Q (Stone, IAEA, INDC(NDS)-0833, 2021). A site's number counts its element's sites in the structure's order.", "The remaining notes are on the crystal's structure and ground state.", "The gap in r²SCAN is typically 20 to 30% too narrow, by our tests."], "values": {"sites": {"Ca": {"Vzz_1e21_V_per_m2": -1.89, "asymmetry": 0.65, "isotope": "43Ca", "quadrupole_coupling_size_MHz": 1.86, "highest_NQR_line_MHz": 0.381}, "Zr": {"Vzz_1e21_V_per_m2": 1.88, "asymmetry": 0.77, "isotope": "91Zr", "quadrupole_coupling_size_MHz": 8.02, "highest_NQR_line_MHz": 2.2}, "S1": {"Vzz_1e21_V_per_m2": 1.88, "asymmetry": 0.77, "Vzz_axis": "along b", "isotope": "33S", "quadrupole_coupling_size_MHz": 3.16, "highest_NQR_line_MHz": 1.73}, "S2": {"Vzz_1e21_V_per_m2": -2.34, "asymmetry": 0.39, "Vzz_axis": "at 58° to its shortest bond (to Zr)", "isotope": "33S", "quadrupole_coupling_size_MHz": 3.93, "highest_NQR_line_MHz": 2.01}}}, "structure": {"cell": {"a": 7.056, "b": 9.623, "c": 6.556}, "sites": [["Ca", "4c", 0.0921, 0.25, 0.4671], ["Zr", "4a", 0, 0, 0], ["S", "4c", 0.4648, 0.25, 0.6253], ["S", "8d", 0.1904, 0.5635, 0.683]], "relaxed_in": "r²SCAN", "starting_structure": "a calculated one from the Materials Project"}, "ground_state": {"method": "r²SCAN", "program": "dft", "energy_above_hull_meV_per_atom": 29, "magnetic_order": "none"}, "notes_on_the_results": {"notes": ["By Löwdin's projections, S1's p orbital along the axis of Vzz holds 1.55 electrons, and the two across it 1.63 each on average; S2's p orbital along the axis of Vzz holds 1.64 electrons, and the two across it 1.59 each on average. These counts move charge from anions to cations, so they compare only between sites with like neighbours, and to about 0.03 electron. In our tests an imbalance of under 0.2 electron followed the gradient poorly."]}, "run_times": {"this_property": ["r²SCAN single point with electric field gradients (20 atoms, 96 k-points): 29 s on 4 vCPUs (AMD EPYC).", "r²SCAN single point (20 atoms, 96 k-points): 24 s on 4 vCPUs (AMD EPYC).", "Together these used 3.5 vCPU-minutes."]}}